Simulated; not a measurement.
{"series": "Monolayers with Rh on the site of an anion", "what_changes": "the host", "about": "These values are gathered from the members' own records, and the series may have further members that aren't given here. A pair of members is compared in the methods that have both. The methods disagree on it if two put it in opposite orders, each by more than any stated margin, and it's otherwise too close to tell if one is within that margin. Signs are counted likewise. A percentage is null where the mean size is within the margin. Agreement between methods doesn't show that they're right.", "quantities": [{"quantity": "the neutral defect's formation energy, with every element from its own phase, in eV", "methods_and_checks": ["Plane-wave DFT, of single defects or pairs in free-standing monolayers, in cells of 72 to 252 sites at Γ, with no spin–orbit coupling. Each charge's lowest shape and spin was searched for, and charged cells are corrected to a lone defect. HSE06, r²SCAN+rVV10 and rev-vdW-DF2 are relaxed on their own lattices. The screened hybrid, whose exact exchange follows the sheet's screening, is a single point on HSE06's structure. X_Y is X on a site of Y, v a vacancy, ad an adatom and i an interstitial. The levels missed their lab check, by about 15% of the gap against 12 that were measured on substrates, and ordered those no better than chance. HSE06's type of doping was right in 24 of 26 cases. No formation energy was checked against a measurement."], "members": [{"member": "Rh_S in MoS₂", "note": "Its reservoir is a metal that HSE06 suits poorly.", "HSE06": 3.4, "r²SCAN+rVV10": 4.03, "rev-vdW-DF2": 3.97}, {"member": "Rh_S in WS₂", "note": "Its reservoir is a metal that HSE06 suits poorly.", "HSE06": 3.5, "r²SCAN+rVV10": 4.11, "rev-vdW-DF2": 4.03}, {"member": "Rh_Se in WSe₂", "note": "Its reservoir is a metal that HSE06 suits poorly.", "HSE06": 3.28, "r²SCAN+rVV10": 3.79, "rev-vdW-DF2": 3.65}, {"member": "Rh_Se in MoSe₂", "note": "Its reservoir is a metal that HSE06 suits poorly.", "HSE06": 3.3, "r²SCAN+rVV10": 3.84, "rev-vdW-DF2": 3.71}, {"member": "Rh_Te in MoTe₂", "note": "Its reservoir is a metal that HSE06 suits poorly.", "HSE06": 2.77, "r²SCAN+rVV10": 3.06, "rev-vdW-DF2": 2.9}, {"member": "Rh_N in h-BN", "note": "Its reservoir is a metal that HSE06 suits poorly. The defect bends or strains the whole cell, so its energies depend on the cell's size, and a substrate would change them.", "HSE06": 5.64, "r²SCAN+rVV10": 6.37, "rev-vdW-DF2": 6.09}], "agreement": {"margin": 0.1, "all methods": {"on_each_member's_sign": {"agree": 6, "disagree": 0}, "on_each_pair's_order": {"agree": 12, "disagree": 0, "too_close_to_tell": 3}}, "r²SCAN+rVV10 against HSE06": {"on_each_member's_sign": {"agree": 6, "disagree": 0}, "on_each_pair's_order": {"agree": 12, "disagree": 0, "too_close_to_tell": 3}, "mean_difference": 0.552, "mean_absolute_difference_as_percent_of_the_mean_size": 15.1, "mean_absolute_difference_in_changes_between_members_as_percent_of_their_mean_size": 17.4}, "rev-vdW-DF2 against HSE06": {"on_each_member's_sign": {"agree": 6, "disagree": 0}, "on_each_pair's_order": {"agree": 12, "disagree": 0, "too_close_to_tell": 3}, "mean_difference": 0.41, "mean_absolute_difference_as_percent_of_the_mean_size": 11.2, "mean_absolute_difference_in_changes_between_members_as_percent_of_their_mean_size": 18.0}}}, {"quantity": "the (+1/0) level, in eV above the middle of each method's own gap", "methods_and_checks": ["Plane-wave DFT, of single defects or pairs in free-standing monolayers, in cells of 72 to 252 sites at Γ, with no spin–orbit coupling. Each charge's lowest shape and spin was searched for, and charged cells are corrected to a lone defect. HSE06, r²SCAN+rVV10 and rev-vdW-DF2 are relaxed on their own lattices. The screened hybrid, whose exact exchange follows the sheet's screening, is a single point on HSE06's structure. X_Y is X on a site of Y, v a vacancy, ad an adatom and i an interstitial. The levels missed their lab check, by about 15% of the gap against 12 that were measured on substrates, and ordered those no better than chance. HSE06's type of doping was right in 24 of 26 cases. No formation energy was checked against a measurement."], "members": [{"member": "Rh_S in MoS₂", "note": "HSE06's gap is 2.22 eV.", "HSE06": -0.95, "screened hybrid": -0.9, "r²SCAN+rVV10": -0.94, "rev-vdW-DF2": -1.05}, {"member": "Rh_S in WS₂", "note": "HSE06's gap is 2.36 eV.", "HSE06": -1.24, "screened hybrid": -1.18, "r²SCAN+rVV10": -1.16, "rev-vdW-DF2": -1.21}, {"member": "Rh_Se in WSe₂", "note": "HSE06's gap is 2.08 eV. At the charge +1, r²SCAN+rVV10 has another shape or spin than HSE06, and rev-vdW-DF2 starts from that.", "HSE06": -1.23, "screened hybrid": -1.15, "r²SCAN+rVV10": -1.01, "rev-vdW-DF2": -0.96}, {"member": "Rh_Se in MoSe₂", "note": "HSE06's gap is 1.98 eV. At the charge +1, r²SCAN+rVV10 has another shape or spin than HSE06, and rev-vdW-DF2 starts from that.", "HSE06": -0.98, "screened hybrid": -0.93, "r²SCAN+rVV10": -0.89, "rev-vdW-DF2": -0.88}, {"member": "Rh_Te in MoTe₂", "note": "HSE06's gap is 1.57 eV.", "HSE06": -0.68, "screened hybrid": -0.61, "r²SCAN+rVV10": -0.59, "rev-vdW-DF2": -0.53}, {"member": "Rh_N in h-BN", "note": "HSE06's gap is 5.67 eV.", "HSE06": -2.74, "screened hybrid": -2.53, "r²SCAN+rVV10": -2.99, "rev-vdW-DF2": -2.66}], "agreement": {"margin": 0.1, "all methods": {"on_each_member's_sign": {"agree": 6, "disagree": 0}, "on_each_pair's_order": {"agree": 11, "disagree": 0, "too_close_to_tell": 4}}, "screened hybrid against HSE06": {"on_each_member's_sign": {"agree": 6, "disagree": 0}, "on_each_pair's_order": {"agree": 13, "disagree": 0, "too_close_to_tell": 2}, "mean_difference": 0.0867, "mean_absolute_difference_as_percent_of_the_mean_size": 6.6, "mean_absolute_difference_in_changes_between_members_as_percent_of_their_mean_size": 7.9}, "r²SCAN+rVV10 against HSE06": {"on_each_member's_sign": {"agree": 6, "disagree": 0}, "on_each_pair's_order": {"agree": 12, "disagree": 0, "too_close_to_tell": 3}, "mean_difference": 0.04, "mean_absolute_difference_as_percent_of_the_mean_size": 9.5, "mean_absolute_difference_in_changes_between_members_as_percent_of_their_mean_size": 22.8}, "rev-vdW-DF2 against HSE06": {"on_each_member's_sign": {"agree": 6, "disagree": 0}, "on_each_pair's_order": {"agree": 11, "disagree": 0, "too_close_to_tell": 4}, "mean_difference": 0.0883, "mean_absolute_difference_as_percent_of_the_mean_size": 9.3, "mean_absolute_difference_in_changes_between_members_as_percent_of_their_mean_size": 19.5}}}, {"quantity": "the (0/-1) level, in eV above the middle of each method's own gap", "methods_and_checks": ["Plane-wave DFT, of single defects or pairs in free-standing monolayers, in cells of 72 to 252 sites at Γ, with no spin–orbit coupling. Each charge's lowest shape and spin was searched for, and charged cells are corrected to a lone defect. HSE06, r²SCAN+rVV10 and rev-vdW-DF2 are relaxed on their own lattices. The screened hybrid, whose exact exchange follows the sheet's screening, is a single point on HSE06's structure. X_Y is X on a site of Y, v a vacancy, ad an adatom and i an interstitial. The levels missed their lab check, by about 15% of the gap against 12 that were measured on substrates, and ordered those no better than chance. HSE06's type of doping was right in 24 of 26 cases. No formation energy was checked against a measurement."], "members": [{"member": "Rh_S in MoS₂", "note": "HSE06's gap is 2.22 eV.", "HSE06": 0.48, "screened hybrid": 0.43, "r²SCAN+rVV10": 0.33, "rev-vdW-DF2": 0.21}, {"member": "Rh_S in WS₂", "note": "HSE06's gap is 2.36 eV.", "HSE06": 0.36, "screened hybrid": 0.3, "r²SCAN+rVV10": 0.23, "rev-vdW-DF2": 0.11}, {"member": "Rh_Se in WSe₂", "note": "HSE06's gap is 2.08 eV.", "HSE06": 0.19, "screened hybrid": 0.13, "r²SCAN+rVV10": 0.07, "rev-vdW-DF2": -0.04}, {"member": "Rh_Se in MoSe₂", "note": "HSE06's gap is 1.98 eV.", "HSE06": 0.32, "screened hybrid": 0.26, "r²SCAN+rVV10": 0.19, "rev-vdW-DF2": 0.06}, {"member": "Rh_Te in MoTe₂", "note": "HSE06's gap is 1.57 eV.", "HSE06": 0.33, "screened hybrid": 0.36, "r²SCAN+rVV10": 0.32, "rev-vdW-DF2": 0.27}, {"member": "Rh_N in h-BN", "note": "HSE06's gap is 5.67 eV. In HSE06, r²SCAN+rVV10, rev-vdW-DF2 and r²SCAN+rVV10 with spin–orbit coupling electrons reach far into the cell's vacuum, so that state may not be bound.", "HSE06": 2.38, "screened hybrid": 2.56, "r²SCAN+rVV10": 1.98, "rev-vdW-DF2": 2.1}], "agreement": {"margin": 0.1, "all methods": {"on_each_member's_sign": {"agree": 4, "disagree": 0, "too_close_to_tell": 2}, "on_each_pair's_order": {"agree": 9, "disagree": 0, "too_close_to_tell": 6}}, "screened hybrid against HSE06": {"on_each_member's_sign": {"agree": 6, "disagree": 0}, "on_each_pair's_order": {"agree": 11, "disagree": 0, "too_close_to_tell": 4}, "mean_difference": -0.00333, "mean_absolute_difference_as_percent_of_the_mean_size": 10.8, "mean_absolute_difference_in_changes_between_members_as_percent_of_their_mean_size": 12.9}, "r²SCAN+rVV10 against HSE06": {"on_each_member's_sign": {"agree": 5, "disagree": 0, "too_close_to_tell": 1}, "on_each_pair's_order": {"agree": 10, "disagree": 0, "too_close_to_tell": 5}, "mean_difference": -0.157, "mean_absolute_difference_as_percent_of_the_mean_size": 23.2, "mean_absolute_difference_in_changes_between_members_as_percent_of_their_mean_size": 17.8}, "rev-vdW-DF2 against HSE06": {"on_each_member's_sign": {"agree": 4, "disagree": 0, "too_close_to_tell": 2}, "on_each_pair's_order": {"agree": 9, "disagree": 0, "too_close_to_tell": 6}, "mean_difference": -0.225, "mean_absolute_difference_as_percent_of_the_mean_size": 33.3, "mean_absolute_difference_in_changes_between_members_as_percent_of_their_mean_size": 10.7}}}]}